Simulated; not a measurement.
{"formula": "Sc2MgRh4Ga", "space_group": "R-3m", "property": "optical response and colour of a metal", "method": {"name": "r²SCAN", "program": "dft", "known_error": "In our tests on 21 metals, its reflectance near 633 nm missed the measured one by 4 percentage points in the median, but by 19 to 28 in copper, TiN and AuAl₂, and in an earlier test by 38 in VN."}, "notes": ["The spectrum is that of independent particles, without local fields or spin–orbit coupling. The free electrons' damping isn't calculated, but taken as 0.1 eV. The transitions between bands are smeared by 0.1 eV, and their lifetimes, which would smooth peaks and dips, are left out.", "A reflectance is a flat surface's at normal incidence, and the colour is that of its mirror reflection in daylight. They and ε are means over polarisations. The film is free-standing and has that mean ε, and the sunlight is AM1.5G. The sphere is far smaller than the wavelength, and a value for a range is a mean over photon energy. The dip is the lowest clear local minimum from 390 to 750 nm, and its place is only rough.", "The lowest plasmon is taken as the first energy at which ε₁ rises through zero with an ε₂ under 2, or under 5 if that zero is sharp. The strongest peak of energy loss can lie far higher. Over 8 eV ε₁ often grazes zero, so the plasmon can be many eV wide, and another zero could have counted. Its energy hasn't been tested against measurement."], "values": {"unscreened_plasma_energy_of_free_electrons_eV": 4.35, "polarisation_of_plasmon_and_onset": "none, as they are those of the mean ε", "lowest_plasmon_eV": 12.94, "interband_onset_eV": null, "reflectance_percent": {"450 nm": 45, "550 nm": 42, "633 nm": 57, "650 nm": 58}, "permittivity_at_633_nm": {"ε1": -5.0, "ε2": 16}, "dip_in_reflectance": {"wavelength_nm": 550, "reflectance_percent": 42}, "interband_ε2": {"0.5 eV": 63, "0.75 eV": 37, "1 eV": 38, "1.25 eV": 40, "1.5 eV": 22, "2 eV": 14, "3 eV": 9.4, "5 eV": 12}, "plasmonic_quality_−ε1/ε2_at_633_nm": 0.32, "colour_CIELAB": {"L*": 74, "a*": 7, "b*": 3, "C*": 8}, "sunlight_absorbed_by_an_opaque_piece_percent": 42, "daylight_through_a_10_nm_film_percent": 34, "width_of_hyperbolic_range_eV": 0.0, "absorption_of_a_small_sphere_in_water_um2_per_um3": {"400 to 700 nm": 20, "700 to 1350 nm": 5.3}, "mean_interband_ε2_from_800_to_2500_nm": 39}, "structure": {"cell": {"a": 4.414, "c": 21.613}, "sites": [["Sc", "6c", 0, 0, 0.2491], ["Mg", "3a", 0, 0, 0], ["Rh", "6c", 0, 0, 0.1268], ["Rh", "6c", 0, 0, 0.3772], ["Ga", "3b", 0, 0, 0.5]], "relaxed_in": "r²SCAN", "starting_structure": "a calculated one from the Alexandria database"}, "ground_state": {"method": "r²SCAN", "program": "dft", "energy_above_hull_meV_per_atom": 1, "magnetic_order": "none"}, "notes_on_the_results": {"notes": ["The free electrons' plasma energy is 4.35 eV (4.3 across c and 4.4 along c). The mean ε₁ first rises through zero at 0.93 eV, but with an ε₂ of 36 that is too damped to count as a plasmon. The lowest zero that is sharp, or has little loss, is the plasmon at 12.94 eV.", "Up to 8 eV, the mean ε₂ of the transitions between bands has local peaks of 64 at 0.5 eV, 42 at 1.1 eV and 16 at 4.1 eV. It is already over 1 at 0.3 eV, the lowest energy that is looked at, so no onset is given. A clear window, in which it stays under 1 just above the plasmon, is looked for only where the plasmon lies under 5 eV.", "Between 0.5 and 5 eV, a small sphere of it in water absorbs with its most prominent peak at 3.04 eV, where its cross-section for each volume is 28 μm² per μm³ and ε is 0.64 + 9.7i for the polarisation that absorbs most. By 5 eV that cross-section has risen further, to 43. The sphere's plasmon needs ε₁ near −3.5 and a small ε₂.", "From 2.66 eV to 2.82 eV, ε₁ is negative for one polarisation and positive for another, and that is the widest of several such stretches. But to count as hyperbolic it has to be larger in size than ε₂ in both, and no such range is 0.05 eV wide. Within that stretch it comes nearest at 2.74 eV, where ε is −0.20 + 12i across c and 0.24 + 13i along c."]}, "run_times": {"this_property": ["r²SCAN single point with independent-particle optics (8 atoms, 500 k-points, 125 bands, k·p interpolation between the k-points): 69 s on 4 vCPUs (AMD EPYC)."]}}